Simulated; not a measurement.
{"material": "amorphous SiO₂/largely crystalline HfO₂ with an oxide layer of 50% Ce and 50% Te", "family": "dipole layers between amorphous silica and largely crystalline hafnia", "design": {"dopant": "Ce", "codopant": "Te", "share": 50}, "added_cations_1e14_per_cm2": {"Ce": 3.63, "Te": 3.63}, "method": "Learned potentials made this structure. NEP89 quenched the two films, and PET-MAD relaxed them, and then, with every mass set to 25 u, melted the middle of the stack at 5000 K, held it at 3200 K for 4.5 ps, cooled it to 1400 K in 9 ps and then to 100 K, and relaxed it. r²SCAN at 500 eV (PAW, Γ point, dipole correction) then relaxed it for up to 12 steps, towards 0.12 eV/Å. Atoms tagged 0 stayed where the potentials put them, and those tagged 2 moved as one body. The undoped stacks' and crystalline oxides' values were calculated beforehand in the DFT code, with the same PAW files. A threshold shift is the vacuum step of a blank, which is the same stack with a layer of HfO₂, less this stack's.", "check_against_measurements": "This method missed its check: for six elements, differences between mean shifts were 0.32 V off, where 0.25 was allowed and predicting no change gives 0.44. That supports a large change's direction, and not its size. The other quantities are unchecked. No measured shift was compared for Ce. No measured shift was compared for Te.", "limits": "There is no silicon channel, gate metal or fixed charge, and the layer was put at the interface by hand. The potentials have no explicit long-range electrostatics. PET-MAD's energies favour large dipoles more than r²SCAN's do, so it probably exaggerates differences between layers. The slab's free faces can set its gap. The melt's height is fixed by an assumed volume for each oxide, which the added thickness mostly repeats.", "note": "This is one small glass. Its step scatters from glass to glass by 0.6 to 1.2 V, depending on the layer, so only the mean of many is a prediction. A state's shares are as the DFT code divides it among the atoms, and another division would give other shares.", "zero_of_the_shifts": "The blank only adds HfO₂ to HfO₂, which should shift nothing, yet its vacuum step lies 0.26 ± 0.05 V from that of the stack with no layer, for an unknown cause. So the zero of these shifts is unsure by about that much, and those from the blank were mostly more negative than the measured ones.", "threshold_shift_of_all_cells_V": {"mean": -0.607, "standard_error": 0.07, "cells": 121, "mean_from_the_stack_with_no_layer": -0.352}, "r2SCAN": {"vacuum_step_hafnia_less_silica_eV": -0.712, "slab_gap_eV": 1.863, "highest_filled_state_shares": {"O": 0.95, "Si": 0.0, "Hf": 0.05, "Te": 0.0, "Ce": 0.0}, "lowest_empty_state_shares": {"O": 0.04, "Si": 0.0, "Hf": 0.0, "Te": 0.0, "Ce": 0.95}, "threshold_shift_V": -0.88, "largest_force_left_eV_per_angstrom": 0.106, "dopants": {"Ce": {"effective_coordination_number": 6.3, "oxygen_bond_angstrom": 2.283, "share_of_its_oxygens_on_Si": 0.04, "share_of_its_oxygens_on_Hf": 0.78}, "Te": {"effective_coordination_number": 3.11, "oxygen_bond_angstrom": 1.897, "share_of_its_oxygens_on_Si": 0.38, "share_of_its_oxygens_on_Hf": 0.38}}, "Si_O_Si_bridges": 45, "oxygens_on_one_Si": 6, "O_O_bonds": 0}, "structure_from_the_learned_potentials": {"cell_angstrom": [10.5, 10.5, 30.0], "elements": "O O O Si O Si O Si O O O Si Si O Si O Si O O Si O O O Si Si O O O Si Si O Si O Si O Si O Si O Si O O Si O Si O O O O Si O O O O O O O O O O Si O Si O Si O O O O O Si O O O O O Hf O Hf Hf Hf Hf O O O O Hf O O Hf O O Hf O O Hf O O Hf O O O Hf O O O O Hf O Hf Hf O O O Hf O Hf O Hf O Hf O O Hf O O O O O O O O O O Hf Hf O Hf O Hf O O Hf O Te Te Te O O Ce Ce O Ce O Ce O O O O Te O O O O O O O O", "tags": "000101100101110000010110110111000110101010011011010010101100001101010001111121112211212122222212221121112121221222111212111222212112112122122112111111111111111111111111", "positions_angstrom": [[5.747, 2.725, 7.741], [1.735, 3.892, 5.772], [0.318, 4.396, 7.919], [6.281, 3.047, 9.218], [6.294, 5.914, 7.601], [4.658, 3.53, 11.656], [1.32, 3.928, 10.392], [0.259, 4.372, 6.291], [9.318, 0.576, 5.511], [9.602, 4.911, 13.821], [5.131, 6.697, 5.505], [9.502, 8.774, 11.274], [0.493, 4.962, 9.453], [0.538, 2.127, 12.175], [8.843, 1.992, 6.171], [10.344, 5.91, 5.888], [7.461, 5.685, 8.703], [9.013, 8.357, 6.15], [1.593, 8.544, 7.875], [6.437, 9.044, 11.249], [6.5, 4.325, 5.55], [5.483, 8.882, 9.966], [9.972, 10.052, 12.189], [5.953, 2.95, 6.152], [1.439, 7.973, 9.374], [5.993, 7.849, 12.323], [3.918, 0.04, 8.737], [9.638, 5.211, 10.327], [8.54, 6.004, 11.225], [4.143, 8.942, 9.09], [9.634, 3.344, 5.681], [9.035, 6.769, 6.352], [1.346, 0.962, 8.543], [1.582, 3.391, 11.921], [5.761, 2.53, 12.313], [6.416, 5.857, 5.972], [0.172, 8.61, 10.15], [2.049, 9.017, 6.392], [6.793, 1.751, 10.038], [10.226, 0.905, 8.574], [7.38, 6.436, 10.134], [4.352, 7.884, 7.844], [3.193, 3.701, 6.5], [1.317, 6.366, 9.372], [7.978, 4.898, 13.888], [0.735, 9.336, 5.535], [2.888, 8.408, 10.02], [4.825, 5.007, 12.358], [9.304, 1.963, 7.74], [6.815, 1.477, 11.653], [8.743, 6.346, 7.925], [9.842, 10.011, 7.847], [1.533, 4.542, 13.071], [4.4, 3.028, 5.587], [7.987, 9.089, 10.749], [3.531, 5.275, 6.981], [5.05, 3.693, 10.08], [3.168, 2.929, 11.88], [7.236, 1.981, 5.836], [2.794, 10.474, 6.5], [9.833, 9.723, 6.247], [7.792, 6.409, 5.397], [9.829, 1.131, 11.71], [8.349, 1.647, 12.178], [3.943, 6.858, 6.608], [9.789, 1.058, 10.098], [7.516, 4.09, 9.02], [9.278, 7.288, 11.924], [2.828, 7.73, 5.794], [3.059, 2.506, 7.622], [2.815, 0.906, 7.852], [6.23, 10.49, 11.968], [7.612, 5.231, 18.937], [3.992, 5.272, 18.931], [2.314, 0.232, 20.555], [1.447, 9.665, 16.562], [0.5, 5.598, 24.172], [5.784, 5.466, 20.691], [9.22, 3.892, 19.179], [0.442, 1.266, 20.439], [2.251, 8.262, 23.068], [7.499, 5.599, 24.172], [10.305, 2.21, 18.702], [2.155, 2.73, 20.776], [7.5, 6.851, 22.589], [7.526, 7.82, 18.972], [9.249, 8.262, 23.071], [5.774, 2.742, 20.948], [7.498, 4.127, 22.785], [5.746, 3.011, 23.075], [0.498, 9.377, 22.785], [9.248, 4.451, 24.6], [7.501, 0.346, 24.178], [7.497, 1.6, 22.597], [9.301, 5.4, 20.718], [0.499, 0.345, 24.179], [5.754, 9.699, 24.6], [2.249, 4.449, 24.602], [2.385, 3.997, 19.179], [2.298, 5.419, 20.692], [7.502, 9.38, 22.781], [5.803, 8.004, 20.967], [7.578, 6.536, 20.551], [0.403, 10.28, 18.957], [5.744, 1.643, 24.551], [4.273, 10.433, 18.784], [2.247, 6.891, 24.54], [0.502, 7.797, 16.634], [5.749, 6.894, 24.542], [3.998, 5.598, 24.171], [5.8, 4.059, 19.201], [3.996, 4.125, 22.782], [9.247, 9.697, 24.603], [9.251, 1.641, 24.551], [0.529, 6.46, 20.446], [9.256, 7.946, 20.929], [5.853, 9.222, 19.315], [2.246, 1.639, 24.553], [9.182, 9.149, 19.225], [5.746, 4.453, 24.597], [4.056, 1.336, 20.403], [0.545, 4.844, 18.952], [4.195, 2.766, 18.953], [2.247, 3.008, 23.077], [0.499, 6.85, 22.587], [3.999, 6.851, 22.587], [2.252, 9.696, 24.598], [5.886, 7.594, 16.847], [9.252, 6.892, 24.544], [9.809, 6.185, 16.369], [2.272, 7.937, 20.834], [0.499, 1.598, 22.595], [2.364, 7.277, 17.276], [2.148, 1.64, 17.935], [9.247, 3.01, 23.076], [4.016, 6.612, 20.526], [3.996, 1.599, 22.595], [5.752, 8.262, 23.068], [1.107, 6.924, 14.714], [4.001, 0.346, 24.178], [4.004, 9.378, 22.784], [9.225, 2.738, 20.926], [7.498, 1.324, 20.471], [0.499, 4.125, 22.785], [4.33, 6.833, 12.657], [3.008, 2.33, 16.415], [0.652, 5.11, 14.855], [7.385, 2.674, 18.931], [7.464, 3.442, 14.43], [0.097, 0.759, 16.863], [7.655, 6.423, 16.896], [0.306, 7.67, 18.818], [2.414, 9.232, 18.879], [9.225, 0.171, 20.738], [4.21, 6.325, 16.833], [4.34, 6.708, 14.464], [5.837, 4.807, 17.146], [7.365, 6.052, 14.79], [4.274, 7.857, 18.947], [7.457, 2.706, 16.23], [8.699, 3.932, 16.933], [7.505, 10.375, 18.912], [7.725, 5.093, 12.285], [5.767, 0.189, 20.758], [8.719, 1.369, 15.871], [2.7, 4.131, 16.948], [9.411, 9.027, 17.1], [1.433, 2.072, 15.426]]}, "structure_after_r2SCAN": {"cell_angstrom": [10.5, 10.5, 30.0], "elements": "O O O Si O Si O Si O O O Si Si O Si O Si O O Si O O O Si Si O O O Si Si O Si O Si O Si O Si O Si O O Si O Si O O O O Si O O O O O O O O O O Si O Si O Si O O O O O Si O O O O O Hf O Hf Hf Hf Hf O O O O Hf O O Hf O O Hf O O Hf O O Hf O O O Hf O O O O Hf O Hf Hf O O O Hf O Hf O Hf O Hf O O Hf O O O O O O O O O O Hf Hf O Hf O Hf O O Hf O Te Te Te O O Ce Ce O Ce O Ce O O O O Te O O O O O O O O", "tags": "000101100101110000010110110111000110101010011011010010101100001101010001111121112211212122222212221121112121221222111212111222212112112122122112111111111111111111111111", "positions_angstrom": [[5.747, 2.725, 7.741], [1.735, 3.892, 5.772], [0.318, 4.396, 7.919], [6.31, 3.031, 9.211], [6.294, 5.914, 7.601], [4.729, 3.49, 11.639], [1.391, 3.844, 10.303], [0.259, 4.372, 6.291], [9.318, 0.576, 5.511], [10.007, 5.08, 13.691], [5.131, 6.697, 5.505], [9.553, 8.754, 11.246], [0.574, 4.94, 9.436], [0.626, 2.075, 12.137], [8.843, 1.992, 6.171], [10.344, 5.91, 5.888], [7.461, 5.685, 8.703], [9.013, 8.357, 6.15], [1.593, 8.544, 7.875], [6.503, 9.032, 11.186], [6.5, 4.325, 5.55], [5.552, 8.903, 9.896], [10.04, 10.017, 12.174], [5.953, 2.95, 6.152], [1.498, 7.945, 9.37], [6.075, 7.814, 12.221], [3.918, 0.04, 8.737], [9.73, 5.218, 10.295], [8.632, 5.981, 11.206], [4.176, 8.95, 9.083], [9.634, 3.344, 5.681], [9.035, 6.769, 6.352], [1.346, 0.962, 8.543], [1.718, 3.283, 11.808], [5.861, 2.524, 12.308], [6.416, 5.857, 5.972], [0.224, 8.568, 10.135], [2.049, 9.017, 6.392], [6.836, 1.729, 10.013], [10.226, 0.905, 8.574], [7.428, 6.4, 10.154], [4.352, 7.884, 7.844], [3.193, 3.701, 6.5], [1.414, 6.334, 9.343], [8.403, 4.834, 13.843], [0.735, 9.336, 5.535], [2.937, 8.397, 10.019], [4.837, 4.961, 12.356], [9.304, 1.963, 7.74], [6.881, 1.451, 11.628], [8.743, 6.346, 7.925], [9.842, 10.011, 7.847], [1.801, 4.465, 12.902], [4.4, 3.028, 5.587], [8.055, 9.084, 10.689], [3.531, 5.275, 6.981], [5.109, 3.701, 10.073], [3.279, 2.772, 11.741], [7.236, 1.981, 5.836], [2.794, 10.474, 6.5], [9.833, 9.723, 6.247], [7.792, 6.409, 5.397], [9.891, 1.094, 11.703], [8.41, 1.597, 12.163], [3.943, 6.858, 6.608], [9.808, 1.034, 10.096], [7.516, 4.09, 9.02], [9.319, 7.286, 11.913], [2.828, 7.73, 5.794], [3.059, 2.506, 7.622], [2.815, 0.906, 7.852], [6.29, 10.465, 11.927], [8.464, 5.028, 18.816], [4.844, 5.032, 18.792], [3.213, 0.029, 20.4], [2.408, 9.466, 16.482], [1.389, 5.378, 24.0], [6.642, 5.263, 20.549], [10.081, 3.7, 19.021], [1.33, 1.075, 20.275], [3.14, 8.042, 22.895], [8.388, 5.378, 24.0], [11.07, 1.962, 18.512], [3.016, 2.526, 20.592], [8.389, 6.631, 22.416], [8.472, 7.619, 18.8], [10.138, 8.042, 22.898], [6.661, 2.519, 20.773], [8.386, 3.907, 22.612], [6.635, 2.791, 22.902], [1.387, 9.157, 22.612], [10.136, 4.23, 24.427], [8.389, 0.126, 24.006], [8.386, 1.38, 22.424], [10.182, 5.194, 20.552], [1.388, 0.125, 24.006], [6.642, 9.479, 24.427], [3.138, 4.228, 24.43], [3.239, 3.762, 18.981], [3.138, 5.193, 20.52], [8.391, 9.159, 22.609], [6.72, 7.801, 20.762], [8.451, 6.347, 20.398], [1.308, 10.101, 18.819], [6.633, 1.423, 24.378], [5.136, 10.221, 18.583], [3.136, 6.671, 24.368], [1.381, 7.665, 16.481], [6.638, 6.674, 24.37], [4.887, 5.378, 23.998], [6.657, 3.856, 19.076], [4.884, 3.905, 22.61], [10.136, 9.477, 24.43], [10.139, 1.421, 24.378], [1.395, 6.255, 20.276], [10.157, 7.743, 20.763], [6.724, 8.972, 19.068], [3.135, 1.418, 24.381], [10.08, 8.986, 19.084], [6.635, 4.233, 24.424], [4.955, 1.104, 20.225], [1.404, 4.62, 18.747], [5.087, 2.537, 18.768], [3.136, 2.788, 22.905], [1.388, 6.63, 22.415], [4.888, 6.631, 22.415], [3.14, 9.476, 24.425], [6.688, 7.517, 16.903], [10.14, 6.672, 24.372], [10.528, 6.146, 16.167], [3.107, 7.715, 20.669], [1.388, 1.378, 22.423], [3.173, 7.008, 17.151], [2.929, 1.663, 17.829], [10.136, 2.79, 22.904], [4.855, 6.372, 20.378], [4.885, 1.379, 22.423], [6.641, 8.042, 22.896], [1.858, 6.694, 14.557], [4.89, 0.126, 24.005], [4.892, 9.158, 22.612], [10.114, 2.534, 20.751], [8.37, 1.102, 20.292], [1.388, 3.905, 22.613], [4.464, 6.805, 12.717], [3.893, 2.148, 16.288], [1.082, 4.986, 14.721], [8.254, 2.472, 18.753], [8.11, 3.322, 14.384], [0.958, 0.592, 16.716], [8.423, 6.272, 16.826], [1.124, 7.474, 18.617], [3.284, 9.014, 18.74], [10.104, -0.034, 20.582], [5.03, 6.121, 16.719], [4.874, 6.695, 14.454], [6.678, 4.621, 17.04], [7.76, 5.932, 14.793], [5.078, 7.634, 18.832], [8.292, 2.541, 16.149], [9.519, 3.817, 16.767], [8.389, 10.165, 18.731], [7.946, 4.997, 12.284], [6.648, -0.041, 20.544], [9.619, 1.314, 15.69], [3.599, 3.973, 16.709], [10.348, 8.987, 16.915], [2.375, 1.805, 15.263]]}, "run_times": ["melt and quench of 2 cells with the learned potential PET-MAD, 64 runs (168 atoms): 3,313 to 7,117 s each on 4 vCPUs (AMD EPYC).", "r²SCAN relaxation, 127 runs (168 atoms): 425 to 18,325 s each on 16 vCPUs (AMD EPYC, Intel Xeon).", "HSE06 single point, 4 runs (168 atoms): 764 to 3,109 s each on 16 vCPUs (AMD EPYC, Intel Xeon)."]}